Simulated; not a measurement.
{"formula": "BaMg2(BO3)2", "space_group": "P-1", "property": "band gap under pressure", "method": {"name": "r²SCAN, from cells of slightly less and more volume with the shape and atoms relaxed, at 0 K", "program": "dft", "known_error": "In our tests of r²SCAN on nine mostly stiff crystals without moments, the gap's dE/d ln V was on average 1.0 eV from the measured one and its dE/dP 7 meV per GPa, though a soft crystal's error per GPa can be many times that."}, "notes": ["The remaining notes are on the crystal's structure and ground state.", "The gap in r²SCAN is typically 20 to 30% too narrow, by our tests."], "caution": "Some of these results are doubtful; see the notes after them.", "values": {"gap_slope_with_pressure_meV_per_GPa": null, "gap_slope_with_log_volume_eV": null, "least_direct_gap_slope_with_log_volume_eV": -5.44, "hydrostatic_bulk_modulus_GPa": 56.9}, "structure": {"cell": {"a": 4.975, "b": 5.183, "c": 6.91, "alpha": 86.47, "beta": 73.28, "gamma": 62.34}, "sites": [["Ba", "1a", 0, 0, 0], ["Mg", "2i", 0.4243, 0.3219, 0.6433], ["B", "2i", 0.2685, 0.3068, 0.2723], ["O", "2i", 0.0225, 0.535, 0.2233], ["O", "2i", 0.3368, 0.022, 0.2404], ["O", "2i", 0.478, 0.3542, 0.3465]], "relaxed_in": "r²SCAN", "starting_structure": "a calculated one from the Alexandria database"}, "ground_state": {"method": "r²SCAN", "program": "dft", "energy_above_hull_meV_per_atom": 71, "band_gap_eV": 4.47, "magnetic_order": "none"}, "notes_on_the_results": {"notes": ["With 2% less and more volume (steps of 0.02 in ln V), and the shape and atoms relaxed, the pressure changes by +1.24 and −1.04 GPa, which is a bulk modulus of 56.9 GPa. Each 1% of volume changes a by 0.04%, b by −0.11% and c by 0.71%, and the angles too.", "The r²SCAN gap changes by +88 meV when squeezed and by −100 meV when stretched. Those make no single slope. The squeezed side alone gives a dE/d ln V of −4.41 eV and the stretched side −4.99, and neither counts as a result.", "The least direct gap changes by +107 meV when squeezed and by −111 meV when stretched, so its dE/d ln V is −5.44 eV and its dE/dP is 95.5 meV per GPa."]}, "run_times": {"this_property": ["r²SCAN relaxation in a fixed cell, 11 runs (11 atoms, 280 k-points): from 13 s (2 steps) to 23 s (5 steps) on 16 vCPUs (AMD EPYC), summing to 3.2 min.", "r²SCAN single point with band energies, 3 runs (11 atoms, 75 k-points): from 5 s (bands at 91 k-points) to 9 s (bands at 114 k-points) on 16 vCPUs (AMD EPYC), summing to 22 s.", "Together these used 57 vCPU-minutes."]}}